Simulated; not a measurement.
{"formula": "Al2VBr8", "space_group": "C2/c", "property": "orbital make-up of the electronic states", "method": {"name": "r²SCAN+U+rVV10 (U = 1 eV on V), with Löwdin's projections of the states", "program": "our DFT code", "known_error": "In our tests on eleven compounds of Cr to Ni, VASP's U, which acts on other orbitals than our DFT code's, gave the d states 1 to 9 points more of the valence edge, in one made the lowest empty state another band's, and moved the d states' centre up by up to 0.4 eV and the anion's p down by up to 0.6 in the five where those were compared, while another choice of orbitals often changes a share by 10 to 60% of itself."}, "notes": ["Our DFT code projects the states on free atoms' orbitals, made orthogonal by Löwdin's method, and our own script averages over energy, so counts and shares are approximate.", "A shell's centre is the mean energy of the middle 80% of its filled states, over all its element's atoms, and its marks are the means around their 10% and 90% points. Its count includes its share of the bonds, so a formally empty shell has one too.", "Energies are from the valence-band top, and states are counted down to −17 eV. A shell may have gaps between its marks, so its centre is a mean and needn't be a level. Weight in a distant band can pull a mark far out, and the centre too.", "The U lowers the filled states of the shell that it acts on and raises the empty ones, so these figures depend on its size.", "The shares of the highest filled and the lowest empty state are means over any states that are degenerate with them. Those within 0.3 eV can differ, since a flatter band nearby can outweigh that state.", "The rest of the states lies in shells that aren't named, such as most elements' outer s, or in no orbital, as between the atoms. Most metals' empty p shells aren't projected on, so their neighbours' counts and shares take in part of that weight.", "These states are calculated without spin–orbit coupling, which would split Br 4p.", "The remaining notes are on the crystal's structure and ground state.", "In our tests on five chlorides and bromides, the gap in r²SCAN with a U was up to 1.5 eV too narrow.", "r²SCAN+U+rVV10 can choose the wrong magnetic order, or give one to a crystal that really has none."], "structure": {"cell": {"a": 18.051, "b": 7.9, "c": 12.342, "beta": 131.64}, "sites": [["Al", "8f", 0.0877, 0.2532, 0.0326], ["V", "4e", 0, 1.007, 0.25], ["Br", "8f", 0.0734, 0.231, 0.6923], ["Br", "8f", 0.0884, 0.2543, 0.2228], ["Br", "8f", 0.1596, 0.0083, 0.0298], ["Br", "8f", 0.166, 0.4899, 0.0521]], "relaxed_in": "r²SCAN+U+rVV10 (U = 1 eV on V)", "starting_structure": "a guess, made by putting other elements into another crystal's structure, and relaxing or resizing it with learned potentials"}, "values": {"filled_shells": {"Al 3p": {"electrons_per_atom": 1.6, "centre_eV": null, "lower_mark_eV": null, "upper_mark_eV": -2.8}, "V 3d": {"electrons_per_atom": 3.7, "centre_eV": -0.7, "lower_mark_eV": -3.4, "upper_mark_eV": 0.0}, "Br 4p": {"electrons_per_atom": 5.4, "centre_eV": -2.65, "lower_mark_eV": -4.6, "upper_mark_eV": -1.3}}, "shares_within_0.3_eV_of_the_valence_band_top_percent": {"V 3d": 82, "Br 4p": 16, "the rest": 1}, "shares_within_0.3_eV_of_the_conduction_band_bottom_percent": {"V 3d": 79, "Br 4p": 14, "Al 3p": 2, "the rest": 5}, "shares_of_the_highest_filled_state_percent": {"V 3d": 81, "Br 4p": 18, "the rest": 1}, "shares_of_the_lowest_empty_state_percent": {"V 3d": 79, "Br 4p": 13, "Al 3p": 3, "the rest": 6}}, "ground_state": {"method": "r²SCAN+U+rVV10", "program": "our DFT code", "energy_above_hull_meV_per_atom": 0, "magnetic_order": "antiferromagnetic"}, "notes_on_the_results": {"notes": ["Part of Al 3p lies far down, among the s bands, which pull its lower mark down to −15.1 eV, and can pull its centre too, which comes out at −7.58 eV, so neither is given as a value."]}, "run_times": {"this_property": ["Our DFT code, r²SCAN+U+rVV10 single point with density of states (22 atoms, 4×4×4 k-mesh, 8×8×8 k-mesh for the density of states, spin-polarised): 9.8 min on 16 vCPUs (Intel Xeon)."]}}